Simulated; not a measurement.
{"material": "amorphous Ta₇₉Ti₂₁ oxide", "family": "optical oxide films and glasses", "design": {"base": "Ta", "second": "Ti", "second_percent": 21, "third": null, "third_percent": 0, "fourth": null, "fourth_percent": 0}, "nominal_atomic_percent": {"O": 70.54, "Ta": 23.27, "Ti": 6.19}, "method": "One cell of this glass, which learned potentials quenched from the melt and DFT then relaxed. One cell's values scatter about the glass's. Springs kept the hot anions from pairing. So fast a quench leaves more disorder than a real glass has, and the composition may really crystallise or unmix. VASP then calculated the cells in r²SCAN+rVV10 at one k-point, without spin. A cell counts as relaxed if no force is over 0.15 eV/Å. A learned potential proposes how the ions follow a strain or a field, and directions in which it slides are pinned. That can leave one cell's modulus a fifth too high. The moduli are Voigt's averages, an upper bound. Neighbours are counted within 1.32 times the cation's usual distance to its three nearest anions, and their means are over the cations. The mean bond length averages each kind of bond's median. The formation energy is from the elements' crystals and molecules, whose runs had their own cutoff and k-meshes, with no correction. The electrons' responses are plain r²SCAN's. The spectrum is of independent electrons on a finer mesh, with the empty bands raised by HSE06's shift. Tauc's line is fitted where α is 30,000 to 200,000 per cm, and no gap is given where it ends well below the cells' lowest transitions. The index is at 633 nm, from ε∞ in a finite field, with that spectrum's dispersion.", "check_against_measurements": {"summary": "Against measurements on dense films and bulk glasses of oxides and oxynitrides, this method's mean error, and its root-mean-square error in a change, were: density 1% low and 5% (45 cases); Young's modulus 18% low and 21% (29 cases); index 1% high and 3% (34 cases); dielectric constant κ 3% low and 37% (76 cases); Tauc gap 13% low and 23% (31 cases, and 1 with no value). Over amorphous materials of all sorts, they were 1% high and 2% for 50 bond lengths, and 1% high and 13% for 53 coordination numbers. No formation energy or thermal conductivity was compared.", "properties": {"density": {"bar": "met", "least_change_taken_as_resolved": "12%"}, "Young's modulus": {"bar": "missed, with an error in a change of 21% (23% among films), against a bar of 11% and 64% for predicting no change", "least_change_taken_as_resolved": "26%"}, "refractive index": {"bar": "missed, with an error in a change of 4.1% among films, against a bar of 3.5% and 19% for predicting no change", "least_change_taken_as_resolved": "7%"}, "dielectric constant κ": {"bar": "missed, with an error in a change of 37% (45% among films), against a bar of 15% and 90% for predicting no change", "least_change_taken_as_resolved": "57%"}, "Tauc gap": {"bar": "missed, with an error in a change of 23%, against a bar of 9% and 39% for predicting no change", "least_change_taken_as_resolved": "26%"}, "mean bond length": {"bar": "missed, with an error in a change of 2.7% among films, against a bar of 2% and 22% for predicting no change", "least_change_taken_as_resolved": "4%"}, "mean coordination number": {"bar": "missed, with an error in a change of 13% (15% among films), against a bar of 10% and 69% for predicting no change", "least_change_taken_as_resolved": "17%"}}}, "atoms_in_the_cell": {"O": 72, "Ta": 24, "Ti": 6}, "density_g_per_cm3": 6.923, "youngs_modulus_gpa": 106.441, "mean_coordination": 5.6, "mean_bond_length_angstrom": 1.957, "formation_energy_ev_per_atom": -3.078, "static_dielectric_constant": 19.681, "refractive_index": 2.149, "tauc_gap_ev": 4.535, "bulk_modulus_gpa": 64.995, "shear_modulus_gpa": 43.373, "electronic_dielectric_constant": 4.415, "hse06_gap_between_levels_at_gamma_ev": 4.504, "failures": [], "structure_from_the_learned_potential": {"cubic_cell_side_angstrom": 11.194, "positions_angstrom": {"O": [[6.265, 2.47, 5.187], [0.25, 8.833, 9.642], [11.095, 6.288, 10.481], [1.789, 9.351, 6.144], [10.958, 2.698, 1.51], [10.818, 5.298, 7.793], [6.834, 3.084, 10.324], [3.408, 2.289, 8.74], [8.621, 7.335, 9.853], [3.951, 0.049, 2.157], [4.369, 9.613, 6.896], [5.96, 1.895, 8.016], [3.321, 9.609, 0.446], [1.729, 6.052, 5.963], [5.783, 9.655, 2.941], [6.97, 6.531, 7.712], [2.118, 5.462, 8.956], [2.035, 0.057, 4.081], [2.081, 8.043, 2.265], [2.605, 8.817, 8.63], [8.983, 9.432, 4.563], [6.427, 5.078, 4.649], [4.906, 7.504, 1.803], [6.547, 8.946, 10.765], [4.919, 4.64, 8.535], [7.507, 0.376, 3.666], [7.32, 7.139, 2.783], [10.957, 7.964, 7.071], [3.143, 2.96, 1.972], [9.402, 3.401, 3.665], [0.673, 11.094, 7.99], [8.282, 9.617, 1.966], [9.266, 9.707, 10.764], [3.848, 4.343, 4.64], [0.751, 2.851, 9.189], [1.473, 3.991, 0.073], [6.407, 9.112, 8.214], [1.425, 2.706, 4.12], [3.602, 9.058, 4.1], [7.61, 0.7, 10.509], [11.188, 7.147, 4.248], [6.243, 6.234, 10.814], [9.073, 6.193, 5.696], [9.876, 3.906, 10.352], [3.123, 6.309, 0.185], [6.035, 2.418, 2.524], [1.819, 0.996, 1.196], [8.653, 2.095, 8.292], [9.034, 1.875, 5.731], [6.674, 8.546, 5.327], [6.394, 0.253, 1.384], [4.321, 10.792, 9.607], [10.724, 8.032, 1.346], [8.393, 2.433, 1.009], [2.865, 0.678, 6.682], [7.767, 4.877, 1.592], [4.96, 4.865, 2.126], [4.116, 1.769, 3.967], [10.492, 0.766, 4.048], [0.014, 4.418, 5.253], [4.717, 7.415, 9.187], [4.148, 4.169, 10.792], [7.562, 0.018, 6.392], [10.522, 5.463, 1.981], [2.263, 3.383, 6.836], [0.288, 1.965, 6.553], [10.324, 1.24, 10.561], [5.197, 10.96, 5.071], [1.896, 5.436, 2.643], [1.955, 0.812, 10.035], [7.644, 4.025, 6.855], [4.757, 1.687, 11.088]], "Ta": [[2.939, 4.617, 1.245], [5.523, 0.572, 3.281], [2.096, 4.312, 5.32], [6.816, 7.468, 9.32], [0.703, 2.084, 11.155], [4.998, 2.928, 9.36], [10.768, 2.511, 4.939], [3.786, 5.779, 9.692], [8.886, 0.096, 4.792], [8.777, 2.326, 10.096], [3.404, 0.253, 0.002], [1.762, 1.604, 7.868], [10.232, 8.018, 10.723], [10.957, 6.353, 6.087], [9.477, 3.885, 1.919], [7.406, 8.838, 3.458], [3.108, 10.403, 5.372], [3.775, 8.887, 2.212], [7.326, 2.16, 6.764], [0.307, 4.794, 9.433], [7.636, 10.243, 0.279], [6.282, 6.037, 1.504], [0.553, 6.878, 2.532], [0.962, 9.276, 7.886]], "Ti": [[6.566, 1.992, 0.767], [6.203, 9.847, 6.416], [2.531, 1.495, 3.042], [4.373, 9.265, 8.694], [7.424, 5.632, 6.131], [5.427, 3.692, 4.015]]}}, "structure_relaxed_by_dft": {"cubic_cell_side_angstrom": 11.152, "positions_angstrom": {"O": [[6.25, 2.438, 5.136], [0.354, 8.861, 9.709], [11.064, 6.282, 10.474], [1.764, 9.333, 6.136], [10.95, 2.649, 1.562], [10.744, 5.28, 7.787], [6.811, 3.093, 10.287], [3.356, 2.335, 8.707], [8.629, 7.324, 9.811], [3.925, 0.029, 2.146], [4.355, 9.543, 6.858], [5.917, 1.893, 7.973], [3.333, 9.545, 0.417], [1.709, 6.071, 5.97], [5.76, 9.615, 2.924], [6.934, 6.504, 7.669], [2.093, 5.454, 8.908], [2.003, 0.059, 4.077], [2.068, 8.004, 2.246], [2.608, 8.696, 8.571], [8.985, 9.363, 4.55], [6.422, 5.056, 4.572], [4.897, 7.449, 1.812], [6.53, 8.907, 10.73], [4.899, 4.649, 8.495], [7.49, 0.337, 3.665], [7.339, 7.117, 2.737], [10.867, 7.942, 7.114], [3.111, 2.904, 1.918], [9.345, 3.41, 3.643], [0.646, 11.051, 7.964], [8.28, 9.604, 1.949], [9.243, 9.7, 10.676], [3.854, 4.334, 4.641], [0.678, 2.835, 9.137], [1.468, 3.968, 0.053], [6.399, 9.074, 8.177], [1.429, 2.734, 4.094], [3.576, 9.019, 4.085], [7.559, 0.718, 10.44], [11.138, 7.154, 4.259], [6.252, 6.196, 10.786], [9.023, 6.182, 5.657], [9.855, 3.89, 10.44], [3.061, 6.287, 0.194], [6.018, 2.395, 2.501], [1.788, 0.923, 1.183], [8.624, 2.129, 8.251], [9.007, 1.875, 5.682], [6.653, 8.496, 5.297], [6.36, 0.237, 1.371], [4.263, 10.775, 9.532], [10.639, 8.027, 1.396], [8.369, 2.379, 1.014], [2.862, 0.681, 6.668], [7.734, 4.819, 1.588], [4.914, 4.825, 2.131], [4.092, 1.755, 3.932], [10.456, 0.787, 3.974], [11.151, 4.427, 5.244], [4.732, 7.401, 9.198], [4.15, 4.179, 10.762], [7.558, 0.013, 6.369], [10.501, 5.433, 1.977], [2.226, 3.384, 6.793], [0.278, 1.945, 6.497], [10.269, 1.211, 10.525], [5.189, 10.921, 5.063], [1.898, 5.391, 2.688], [1.934, 0.833, 9.989], [7.6, 4.012, 6.786], [4.735, 1.68, 11.031]], "Ta": [[2.939, 4.603, 1.266], [5.515, 0.555, 3.274], [2.088, 4.336, 5.282], [6.822, 7.433, 9.291], [0.686, 2.072, 11.116], [4.971, 2.929, 9.313], [10.723, 2.525, 4.878], [3.764, 5.779, 9.656], [8.898, 0.074, 4.776], [8.746, 2.329, 10.063], [3.38, 0.245, 0.01], [1.723, 1.611, 7.829], [10.232, 8.021, 10.709], [10.904, 6.333, 6.092], [9.457, 3.855, 1.882], [7.407, 8.811, 3.441], [3.107, 10.364, 5.368], [3.768, 8.851, 2.2], [7.305, 2.135, 6.723], [0.32, 4.781, 9.42], [7.621, 10.216, 0.263], [6.264, 5.999, 1.515], [0.541, 6.864, 2.544], [0.949, 9.228, 7.885]], "Ti": [[6.54, 1.978, 0.746], [6.195, 9.795, 6.397], [2.494, 1.469, 3.024], [4.342, 9.221, 8.666], [7.381, 5.622, 6.081], [5.406, 3.671, 3.976]]}}, "run_times": ["melt and quench on the learned potential PET-MAD-S 1.6 (with VASP's single points, to correct its pressure), 6 runs (98 to 102 atoms): 7,292 to 9,038 s each on 4 vCPUs (AMD EPYC).", "r²SCAN+rVV10 relaxation in VASP, 6 runs (98 to 102 atoms): 501 to 6,377 s each on 16 vCPUs (AMD EPYC, Intel Xeon).", "r²SCAN response to a field in VASP, 4 runs (98 to 102 atoms): 1,270 to 2,532 s each on 16 vCPUs (AMD EPYC, Intel Xeon).", "r²SCAN+rVV10 force constants in VASP, 4 runs (98 to 102 atoms): 548 to 680 s each on 16 vCPUs (AMD EPYC, Intel Xeon).", "r²SCAN+rVV10 elastic constants in VASP, 6 runs (98 to 102 atoms): 1,158 to 1,487 s each on 16 vCPUs (AMD EPYC, Intel Xeon).", "HSE06 levels in VASP, 4 runs (98 to 102 atoms): 323 to 544 s each on 16 vCPUs (AMD EPYC).", "r²SCAN optical spectrum in VASP, 4 runs (98 to 102 atoms): 634 to 1,005 s each on 16 vCPUs (AMD EPYC, Intel Xeon).", "r²SCAN response to a field in VASP (again, by damped steps, as the Born charges had missed their sum rule), 2 runs (102 atoms): 4,344 to 5,020 s each on 16 vCPUs (AMD EPYC)."]}